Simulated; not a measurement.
{"formula": "Ba2Sc2O5", "space_group": "Ima2", "property": "Bader charges", "method": {"name": "r²SCAN, with Bader's analysis of the density", "program": "our DFT code", "known_error": "In our tests on over 100 crystals, our DFT code's and VASP's mean charges of an element differed by 0.01 e in the median, and by about 0.3 e at most, in perchlorates, where our DFT code's match a calculation with all the electrons."}, "notes": ["Sites are numbered by element in the order of the structure's list, and are given only where an element's atoms differ by 0.05 e or more.", "A Bader charge is not an oxidation state: in a salt it's usually smaller, and in an alloy it also counts how the atoms share the space.", "Our own script averages the atoms' charges, and gives any maximum of the density on a bond between two like atoms of a non-metal or metalloid to those atoms.", "The remaining notes are on the crystal's structure and ground state.", "The gap in r²SCAN is typically 20 to 30% too narrow, by our tests."], "caution": "The crystal's structure or ground state is in some doubt; see the notes after the results.", "values": {"mean_charges_e": {"Ba": 1.53, "Sc": 2.02, "O": -1.42}, "charges_of_unlike_sites_e": {"Sc1": 2.07, "Sc2": 1.97}, "mean_basin_volumes_Å3": {"Ba": 23.6, "Sc": 9.6, "O": 16.1}}, "structure": {"cell": {"a": 16.311, "b": 6.064, "c": 5.935}, "sites": [["Ba", "8c", 0.109, 0.0136, 0], ["Sc", "4a", 0, 0, 0.497], ["Sc", "4b", 0.25, 0.5676, 0.0267], ["O", "4b", 0.25, 0.6573, 0.3466], ["O", "8c", 0.0076, 0.7469, 0.2489], ["O", "8c", 0.1372, 0.0493, 0.4856]], "relaxed_in": "r²SCAN", "starting_structure": "a calculated one from the Alexandria database"}, "ground_state": {"method": "r²SCAN", "program": "our DFT code", "energy_above_hull_meV_per_atom": 33, "magnetic_order": "none"}, "notes_on_the_results": {"notes": ["The remaining notes are on the crystal's structure and ground state.", "Another structure of this formula, one from the Materials Project in space group Pbam, lies 15 meV per atom below the crystal."]}, "run_times": {"this_property": ["Our DFT code, r²SCAN single point with Bader charges (18 atoms, 144 k-points): 38 s on 4 vCPUs (AMD EPYC)."]}}